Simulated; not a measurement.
{"reaction": "Co(acac)(CO)2 → Co(CO)2 + acac", "what": "Loss of acac from (acetylacetonato)dicarbonylcobalt as a radical, in the gas", "ligands": {"acac": "acetylacetonato", "CO": "carbonyl"}, "about": "Each species is calculated as one uncharged molecule in vacuum, in its lowest form found, whatever its form in a real solid, liquid or vapour. Molecules are chosen to fill series, and some have never been made.", "series": ["Loss of acac from M(acac)(CO)2 as a radical, in the gas", "Loss of X from Co(CO)2X as a radical, in the gas"], "method": {"program": "The DFT code, in Gaussian basis sets, with all electrons and scalar relativity (X2C).", "structures": "Shapes, conformers and spins were searched with the learned potential OrbMol-v2. The lowest few of each spin were then relaxed in PBE0-D3(BJ), which also gave the harmonic vibrations. That used x2c-TZVPPall on C and H, and the energies' basis on other atoms.", "energies": "Single points on those structures, each with a search for lower electronic states, in x2c-TZVPPall (quadruple zeta from K on) with added diffuse functions, and with no counterpoise correction. Open shells are unrestricted, and so is a singlet where that lowers it. Each species has the spin that is lowest in ωB97M-V, which is the main method. ωB97M(2) is a double hybrid. Its second-order term can fail badly for a partly filled d shell, above all in the first row.", "CCSD(T)": "On restricted Hartree–Fock orbitals, in x2c-TZVPPall, plus MP2's change on going to x2c-QZVPPall with added diffuse functions. Hf to Hg instead have cc-pwCVTZ-PP and cc-pwCVQZ-PP, with core potentials. The valence is correlated, with any shells just under it, and the rest is frozen. It isn't extrapolated to a complete basis.", "thermal_terms": "An ideal gas at 1 bar, of rigid rotors with PBE0-D3(BJ)'s unscaled harmonic vibrations. The entropy of modes under about 100 cm⁻¹ is damped by Grimme's formula. Only one conformer counts, so entropies and free energies of floppy molecules are rough. All the methods share these terms, and the spin–orbit shift.", "charges_and_bond_orders": "Intrinsic charges and spin populations come from the DFT code's own form of intrinsic atomic orbitals, and bond orders are Wiberg–Mayer indices in similar orbitals.", "spin_orbit_coupling": "Only degenerate radicals' first-order lowering is counted, from their PBE0 orbitals, or for a free atom from the DFT code's built-in PBE atom."}, "check_against_measurements": "This reaction counts as unchecked, as the check had too few cases like it. On 30 measured transition metals' bond enthalpies (nearly all to F, Cl or methyl, and none of them to Zr or Hf), ωB97M-V is off by a mean of 18 kJ/mol (4.8%), and passes the marks that were set beforehand.", "check_of_the_search": "Of 139 random reactions that were searched again, with 2.5 times the effort and other random starts, 0 of 263 species and 2 of 32 saddles came out over 4 kJ/mol lower. The largest fall in a barrier was 41 kJ/mol (13%). The reaction enthalpies moved by a mean of 0.1 kJ/mol (0.04%). That leaves out 1 whose repeat hadn't ended.", "doubts": ["Some of these results are doubtful; see the notes after them."], "products_less_reactants": {"enthalpy_at_298_K_kJ_per_mol": {"ωB97M-V": 350.6, "PBE0-D3(BJ)": 349.1, "r²SCAN-D4": 362.5, "ωB97M(2)": 312.1, "CCSD(T)": 354.2}, "agreement": "The 5 values agree on its sign. They span 50 kJ/mol, or 14% of ωB97M-V's.", "its_parts_kJ_per_mol": {"ωB97M-V electronic energy": 365.4, "spin–orbit shift": -5.8, "PBE0-D3(BJ) zero-point energy": -10.8, "heating to 298 K": 1.9}, "PBE0-D3(BJ)_entropy_at_298_K_J_per_mol_K": 171, "ωB97M-V_Gibbs_energy_at_1_bar_kJ_per_mol": {"298 K": 300, "500 K": 264, "700 K": 228}, "D3(BJ)_dispersion's_part_of_PBE0's_value_kJ_per_mol": 11.8}, "the_broken_bond_in_PBE0-D3(BJ)": {"ligand": "acac", "binds": "by 2 of its 2 possible donor atoms", "distances_Å": {"Co–O": [1.907, 1.997]}, "sum_of_those_bonds'_orders": 0.51, "ligand's_intrinsic_charge_e": -0.67, "ligand's_Bader_charge_e": -0.7, "electronic_energy_to_part_the_unrelaxed_fragments_kJ_per_mol": 502, "their_relaxation_afterwards_kJ_per_mol": {"the rest": -81, "the ligand": -57}}, "ceilings_on_the_rate": {"method": "A rough ceiling, as no path was searched: the equilibrium constant, times the rate at which the two products would rejoin if every collision of hard spheres 5 Å across did so, and at most kT/h. A barrier to rejoining, a change of spin or the need to line up makes the real rate lower, perhaps by powers of ten. It's the forward rate alone, in the high-pressure limit, so a small molecule at a reactor's pressure can be far slower, and a surface far faster. The rates aren't checked against measurements, and an error of 10 kJ/mol changes one 8-fold at 300 °C. The methods share their entropies, whose error can be tenfold too, and isn't in the spread.", "200 °C": {"log10_of_the_rate_per_s": {"ωB97M-V": -19.9, "PBE0-D3(BJ)": -19.8, "r²SCAN-D4": -21.3, "ωB97M(2)": -15.7, "CCSD(T)": -20.3}, "spread_across_methods_in_powers_of_ten": 5.6, "in_ωB97M-V": {"set_by": "the products' parting", "ΔH_kJ_per_mol": 350, "log10_of_the_prefactor_of_exp(−ΔH/RT)_per_s": 18.7}}, "300 °C": {"log10_of_the_rate_per_s": {"ωB97M-V": -13.2, "PBE0-D3(BJ)": -13.0, "r²SCAN-D4": -14.3, "ωB97M(2)": -9.7, "CCSD(T)": -13.5}, "spread_across_methods_in_powers_of_ten": 4.6, "in_ωB97M-V": {"set_by": "the products' parting", "ΔH_kJ_per_mol": 350, "log10_of_the_prefactor_of_exp(−ΔH/RT)_per_s": 18.7}}, "400 °C": {"log10_of_the_rate_per_s": {"ωB97M-V": -8.4, "PBE0-D3(BJ)": -8.3, "r²SCAN-D4": -9.3, "ωB97M(2)": -5.4, "CCSD(T)": -8.7}, "spread_across_methods_in_powers_of_ten": 3.9, "in_ωB97M-V": {"set_by": "the products' parting", "ΔH_kJ_per_mol": 349, "log10_of_the_prefactor_of_exp(−ΔH/RT)_per_s": 18.7}}}, "species": [{"species": "Co(acac)(CO)2", "name": "(acetylacetonato)dicarbonylcobalt", "formula": "C7H7CoO4", "spin": "triplet", "⟨S²⟩_in_ωB97M-V": 2.05, "spins_tried": ["singlet", "triplet"], "electronic_energies_of_other_low_spins_over_this_one_kJ_per_mol": {"singlet": {"ωB97M-V": 7.5, "PBE0-D3(BJ)": 5.9, "r²SCAN-D4": -16.8, "ωB97M(2)": -108.4}}, "starts_relaxed": {"by the learned potential": 50, "by DFT, until clearly higher": 3}, "in_PBE0-D3(BJ)": {"bonds_to_the_centre": [{"ligand": "acac", "count": 1, "binds": "by 2 of its 2 possible donor atoms", "distances_Å": {"Co–O": [1.907, 1.997]}, "sum_of_those_bonds'_orders": 0.51, "ligand's_intrinsic_charge_e": -0.67}, {"ligand": "CO", "count": 2, "distances_Å": {"Co–C": 1.843}, "bond_order": 0.73, "relaxed_force_constant_N_per_m": 182, "ligand's_intrinsic_charge_e": -0.15}], "angles_degrees": {"C–Co–C": [98], "C–Co–O": [101, 127, 128], "O–Co–O": [94]}, "centre's_charge_e": {"intrinsic": 0.96, "Bader": 1.02}, "centre's_intrinsic_spin_population": 1.95, "dipole_moment_D": 2.06, "highest_filled_level_eV": -6.4, "orbital_gap_eV": 4.74, "zero_point_energy_kJ_per_mol": 336.7, "entropy_at_298_K_J_per_mol_K": 507, "strongest_harmonic_infrared_bands_[cm⁻¹,km/mol]": [[1446, 221], [1571, 456], [1652, 556], [2114, 1131], [2177, 584]], "atoms_Å": "Co 0.000 0.000 0.000; C 3.602 -1.845 1.104; C 2.180 -1.383 1.203; O 1.752 -0.726 0.200; C 1.437 -1.686 2.341; C 0.099 -1.313 2.568; C -0.549 -1.717 3.861; O -0.628 -0.655 1.779; H 3.713 -2.470 0.216; H 3.922 -2.402 1.982; H 4.251 -0.978 0.967; H 1.930 -2.253 3.117; H 0.107 -2.314 4.492; H -1.458 -2.279 3.644; H -0.850 -0.818 4.403; C -0.520 1.767 0.072; O -0.877 2.841 0.148; C -1.344 -0.624 -1.098; O -2.204 -1.009 -1.730"}}, {"species": "Co(CO)2", "name": "dicarbonylcobalt", "formula": "C2CoO2", "spin": "doublet", "⟨S²⟩_in_ωB97M-V": 0.777, "starts_relaxed": {"by the learned potential": 16, "by DFT, until clearly higher": 5}, "in_PBE0-D3(BJ)": {"bonds_to_the_centre": [{"ligand": "CO", "count": 2, "distances_Å": {"Co–C": 1.78}, "bond_order": 0.84, "relaxed_force_constant_N_per_m": 259, "ligand's_intrinsic_charge_e": -0.08}], "angles_degrees": {"C–Co–C": [180]}, "centre's_charge_e": {"intrinsic": 0.16, "Bader": 0.4}, "centre's_intrinsic_spin_population": 1.19, "dipole_moment_D": 0.01, "highest_filled_level_eV": -5.73, "orbital_gap_eV": 3.26, "zero_point_energy_kJ_per_mol": 40.2, "entropy_at_298_K_J_per_mol_K": 304, "strongest_harmonic_infrared_bands_[cm⁻¹,km/mol]": [[386, 36], [499, 248], [2084, 2636]], "atoms_Å": "Co 0.000 0.000 0.000; C -0.997 -1.426 -0.377; O -1.634 -2.336 -0.617; C 0.994 1.426 0.385; O 1.628 2.336 0.633"}}, {"species": "acac", "name": "the neutral radical of the acetylacetonato ligand", "formula": "C5H7O2", "smiles": "CC(=O)C=C(C)[O]", "spin": "doublet", "⟨S²⟩_in_ωB97M-V": 0.77}], "notes_on_the_results": {"doubts": ["The reaction energy by ωB97M(2) lies 37 kJ/mol outside the range of ωB97M-V, PBE0-D3(BJ) and r²SCAN-D4. Either side may be wrong, as where one determinant describes a species badly.", "The methods disagree on the spin of Co(acac)(CO)2: the singlet is lower in r²SCAN-D4 and ωB97M(2). Every value is for the triplet."]}, "run_times": ["search over shapes, conformers and spins, with the learned potential OrbMol-v2, 3 runs (5 to 19 atoms): 16 to 319 s each on 4 vCPUs (AMD EPYC).", "PBE0-D3(BJ) relaxations and vibrations, in the DFT code (19 atoms): 1,066 s on 8 vCPUs (AMD EPYC).", "single points in four functionals, with PBE0's charges and bond orders, in the DFT code, 2 runs (19 atoms): 320 to 752 s each on 8 vCPUs (AMD EPYC).", "PBE0-D3(BJ) relaxations and vibrations, in the DFT code, 2 runs (5 to 14 atoms): 62 to 791 s each on 4 vCPUs (AMD EPYC).", "single points in four functionals, with PBE0's charges and bond orders, in the DFT code, 2 runs (5 to 14 atoms): 60 to 171 s each on 4 vCPUs (AMD EPYC).", "CCSD(T) in a triple-zeta basis, and MP2 in a quadruple-zeta one, in the DFT code (19 atoms): 138 s on one H200.", "CCSD(T) in a triple-zeta basis, and MP2 in a quadruple-zeta one, in the DFT code (5 atoms): 229 s on 8 vCPUs (AMD EPYC).", "CCSD(T) in a triple-zeta basis, and MP2 in a quadruple-zeta one, in the DFT code (14 atoms): 330 s on 16 vCPUs (AMD EPYC).", "PBE0-D3(BJ) single points of the two unrelaxed fragments, in the DFT code (5 atoms): 25 s on 8 vCPUs (AMD EPYC)."]}